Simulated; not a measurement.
{"formula": "MoBr4", "space_group": "Cmc2_1", "property": "Bader charges", "method": {"name": "r²SCAN+U+rVV10 (U = 2.7 eV on Mo), with Bader's analysis of the density", "program": "our DFT code", "known_error": "In our tests on over 100 crystals, our DFT code's and VASP's mean charges of an element differed by 0.01 e in the median, and by about 0.3 e at most, in perchlorates, where our DFT code's match a calculation with all the electrons."}, "notes": ["Sites are numbered by element in the order of the structure's list, and are given only where an element's atoms differ by 0.05 e or more.", "A Bader charge is not an oxidation state: in a salt it's usually smaller, and in an alloy it also counts how the atoms share the space.", "Our own script averages the atoms' charges, and gives any maximum of the density on a bond between two like atoms of a non-metal or metalloid to those atoms.", "The remaining notes are on the crystal's structure and ground state.", "r²SCAN+U+rVV10 can choose the wrong magnetic order, or give one to a crystal that really has none.", "With a U, an order of the d orbitals can distort a crystal far more than it really does."], "caution": "The crystal's structure or ground state is in some doubt; see the notes after the results.", "structure": {"cell": {"a": 7.525, "b": 12.089, "c": 12.777}, "sites": [["Mo", "4a", 0, 0.1274, 0.7603], ["Mo", "4a", 0, 0.373, 0.2605], ["Br", "4a", 0, 0.004, 0.9167], ["Br", "4a", 0, 0.2511, 0.6041], ["Br", "4a", 0, 0.2518, 0.1043], ["Br", "4a", 0, 0.4978, 0.4144], ["Br", "8b", 0.2479, 0.2531, 0.3458], ["Br", "8b", 0.2492, 0.4928, 0.1747]], "relaxed_in": "r²SCAN+U+rVV10 (U = 2.7 eV on Mo)", "starting_structure": "a calculated one from the Open Quantum Materials Database"}, "values": {"mean_charges_e": {"Mo": 1.65, "Br": -0.41}, "charges_of_unlike_sites_e": {"Mo1": 1.62, "Mo2": 1.68, "Br1": -0.39, "Br2": -0.39, "Br3": -0.37, "Br4": -0.38, "Br5": -0.44, "Br6": -0.44}, "mean_basin_volumes_Å3": {"Mo": 14.1, "Br": 32.8}}, "ground_state": {"method": "r²SCAN+U+rVV10", "program": "our DFT code", "energy_above_hull_meV_per_atom": 104, "magnetic_order": "ferromagnetic", "kind_of_order_is_decided_in_this_method": false}, "notes_on_the_results": {"notes": ["The remaining notes are on the crystal's structure and ground state.", "The crystal's structure is within 0.1 Å of space group Pmc2_1.", "Another structure of this formula, one built by analogy with a form of MoCl₄, in space group P2/c, lies 23 meV per atom below the crystal.", "The magnetic order is undecided, since the lowest states are too close to rank with confidence.", "The gap depends on the order: in r²SCAN+U+rVV10 and on the same k-points, another state, with opposed spins and no net moment, has a gap of 0.27 eV.", "A U works against bonds between atoms of Mo or W, and favours moments in their place. In this crystal, atoms of Mo or W have moments, and their polyhedra share edges or faces. Not all such neighbours really bond. But if these do, their moments, their couplings and the gap may be false, and a form with shorter bonds may be more stable.", "The gap in r²SCAN+U+rVV10 may be too narrow, but a U on Mo or W can also open a gap in a crystal that is really a metal."]}, "run_times": {"this_property": ["Our DFT code, r²SCAN+U+rVV10 single point with Bader charges (20 atoms, 192 k-points, spin-polarised): 3.6 min on 16 vCPUs (Intel Xeon)."]}}